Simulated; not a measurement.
{"material": "amorphous Al₀.₅B₀.₅O₀.₃₃N₀.₇₈ on GaN", "family": "amorphous insulators on GaN and silicon carbide", "design": {"channel": "GaN", "host": "Al", "guest": "B", "share": 0.5, "nitrogen": 0.7}, "what": "one cell of amorphous Al₀.₅B₀.₅O₀.₃₃N₀.₇₈", "formula": "Al33B33N52O21", "method": "Quenched from the melt with the learned potential PET-MAD, which also gave the vibrations, and relaxed with its cell in r²SCAN (our DFT code). The gap with vibrations is from one snapshot, so its difference from the gap at rest is noisy. A gap is at Γ. It passes over one filled level for every 20 anions, and up to as many empty ones that are spread over fewer than ten atoms. The optical permittivity is from r²SCAN in VASP.", "check_against_measurements": {"summary": "Barriers for holes were compared with 18 photoemission values from three groups, mostly of simple oxides on GaN. A change of insulator within one group's values was 0.63 eV off, against 1.03 eV for predicting no change, but among the metal oxides alone it was hardly better than predicting no change. Barriers for electrons failed the same check (1.6 eV off, no better than no change), and oxynitrides, the interface's own dipole and the other properties are unchecked.", "properties": {"barrier for holes": {"bar": "missed, with an error in a change of 0.63 eV, where 0.5 was allowed and predicting no change gives 1.03", "least_change_taken_as_resolved": "0.65 eV"}}, "failed": {"barrier for electrons": "an error in a change of 1.63 eV, against a bar of 0.50 and 1.60 for predicting no change"}}, "known_limit": "Against 12 measured cases on GaN and SiC, ten of this method's conduction edges were within about 0.8 eV, as often high as low. MgO's was about 3 eV too low, and that of an oxide of Al and Ti 1.5 eV too high. So a change in the barrier for electrons between insulators was no better than predicting none.", "caveats": ["By our own rule, a cell is partly crystallised if its cations' strongest Bragg peak is over half a perfect crystal's. Glassy ones have 0.15 to 0.4 of it, and some lie between.", "The hybrid's gaps of these glasses can miss those of real films by about 2 eV either way. Silica's is 9.9 eV against a measured 8.9 (Afanas'ev and Stesmans, 2000), and MgO's barriers on GaN are 2.3 eV for holes and 0.1 for electrons, against a measured 1.2 and 2.8 (Supardan and colleagues, 2019)."], "quench_ps": 13.8, "partly_crystallised": false, "density_g_cm3": 2.405, "optical_permittivity_zz": 3.266, "gap_ev": {"r2scan": 3.268, "hse06": 4.147, "dielectric_dependent_pbe0": 5.357, "dielectric_dependent_pbe0_with_vibrations": 5.275}, "cations": {"Al": {"anions_around": 4.152, "median_bond_angstrom": 1.857}, "B": {"anions_around": 2.788, "median_bond_angstrom": 1.432}}, "largest_force_left_ev_angstrom": 0.027, "structure_from_learned_potential": {"lattice_angstrom": [[11.713, 0.0, 0.0], [0.0, 11.713, 0.0], [0.0, 0.0, 11.713]], "sites_fractional": [["N", 0.0118, 0.4226, 0.3728], ["Al", 0.1396, 0.4323, 0.0356], ["O", 0.7258, 0.2497, 0.6487], ["N", 0.3585, 0.3527, 0.6496], ["Al", 0.2779, 0.7881, 0.7374], ["N", 0.2542, 0.0332, 0.9048], ["Al", 0.8971, 0.5197, 0.8884], ["Al", 0.9484, 0.2802, 0.3243], ["B", 0.248, 0.334, 0.7038], ["O", 0.2205, 0.3333, 0.1451], ["B", 0.9954, 0.4304, 0.485], ["N", 0.6383, 0.5405, 0.784], ["N", 0.2755, 0.9698, 0.5441], ["N", 0.4359, 0.5098, 0.79], ["B", 0.9637, 0.1665, 0.5516], ["N", 0.5638, 0.2554, 0.8641], ["Al", 0.8259, 0.6495, 0.384], ["B", 0.6019, 0.9637, 0.0338], ["B", 0.0358, 0.3891, 0.8811], ["N", 0.8115, 0.171, 0.8303], ["Al", 0.3383, 0.8301, 0.4899], ["N", 0.4654, 0.0395, 0.5746], ["Al", 0.1051, 0.9638, 0.8497], ["O", 0.7651, 0.5565, 0.6176], ["B", 0.952, 0.3548, 0.688], ["N", 0.2897, 0.6352, 0.229], ["B", 0.5574, 0.797, 0.9287], ["N", 0.0916, 0.7028, 0.3172], ["Al", 0.8092, 0.6565, 0.1147], ["N", 0.2718, 0.8019, 0.3559], ["N", 0.7183, 0.9644, 0.4915], ["N", 0.8178, 0.3199, 0.2515], ["Al", 0.8127, 0.7399, 0.8868], ["B", 0.4656, 0.7119, 0.5767], ["N", 0.4948, 0.5823, 0.2595], ["B", 0.7451, 0.5768, 0.7306], ["B", 0.7065, 0.4494, 0.0407], ["Al", 0.5589, 0.4112, 0.8459], ["Al", 0.5692, 0.9373, 0.5306], ["B", 0.5301, 0.5625, 0.7212], ["Al", 0.935, 0.5929, 0.6357], ["B", 0.0666, 0.7766, 0.6819], ["N", 0.8721, 0.5851, 0.2445], ["Al", 0.6953, 0.1923, 0.94], ["Al", 0.767, 0.4647, 0.2795], ["B", 0.2916, 0.2969, 0.3754], ["N", 0.934, 0.2289, 0.6618], ["O", 0.7154, 0.546, 0.4023], ["O", 0.5254, 0.9053, 0.9558], ["N", 0.8425, 0.8028, 0.3934], ["N", 0.3452, 0.3955, 0.4005], ["Al", 0.2772, 0.0207, 0.068], ["O", 0.3414, 0.7262, 0.611], ["O", 0.4001, 0.0049, 0.3221], ["N", 0.6671, 0.7604, 0.898], ["Al", 0.1144, 0.9504, 0.5632], ["N", 0.4641, 0.364, 0.1587], ["Al", 0.4214, 0.4488, 0.2795], ["B", 0.8998, 0.9973, 0.2489], ["Al", 0.4435, 0.3398, 0.523], ["Al", 0.1708, 0.2105, 0.2162], ["Al", 0.3592, 0.0869, 0.4497], ["N", 0.846, 0.6289, 0.7807], ["B", 0.2161, 0.7036, 0.3073], ["O", 0.2035, 0.2312, 0.7334], ["O", 0.9103, 0.1833, 0.4476], ["O", 0.4844, 0.6946, 0.9408], ["N", 0.0508, 0.5131, 0.926], ["B", 0.3726, 0.9845, 0.6261], ["O", 0.2341, 0.9105, 0.1663], ["B", 0.5665, 0.1821, 0.383], ["N", 0.5297, 0.6143, 0.6111], ["Al", 0.6299, 0.6111, 0.9399], ["B", 0.8125, 0.2124, 0.7171], ["N", 0.78, 0.5459, 0.9963], ["N", 0.8957, 0.7542, 0.0183], ["N", 0.049, 0.917, 0.9853], ["B", 0.3455, 0.4515, 0.724], ["N", 0.9711, 0.4355, 0.5971], ["Al", 0.0269, 0.5614, 0.274], ["O", 0.0262, 0.2048, 0.2302], ["B", 0.7897, 0.3064, 0.1418], ["N", 0.0648, 0.659, 0.7008], ["N", 0.667, 0.2057, 0.4494], ["N", 0.5616, 0.1256, 0.2734], ["O", 0.2621, 0.6765, 0.841], ["O", 0.9386, 0.6351, 0.4866], ["N", 0.8038, 0.0521, 0.2742], ["N", 0.5774, 0.4649, 0.9934], ["O", 0.1243, 0.5309, 0.1575], ["N", 0.226, 0.4503, 0.7511], ["B", 0.9761, 0.8344, 0.0086], ["N", 0.3704, 0.927, 0.7426], ["B", 0.5533, 0.4251, 0.1107], ["N", 0.0168, 0.0917, 0.8175], ["Al", 0.7735, 0.1002, 0.4193], ["Al", 0.2067, 0.2094, 0.8831], ["B", 0.3261, 0.9868, 0.8273], ["N", 0.4595, 0.778, 0.1929], ["N", 0.1402, 0.8662, 0.7311], ["N", 0.9391, 0.3909, 0.8024], ["N", 0.654, 0.6914, 0.1571], ["Al", 0.6733, 0.05, 0.1841], ["N", 0.5916, 0.3791, 0.549], ["N", 0.0418, 0.0861, 0.5941], ["O", 0.9185, 0.1179, 0.0023], ["O", 0.1645, 0.1125, 0.0975], ["N", 0.2921, 0.5151, 0.0349], ["B", 0.7778, 0.8794, 0.443], ["Al", 0.3574, 0.8765, 0.2486], ["N", 0.6543, 0.476, 0.172], ["Al", 0.9989, 0.7762, 0.4433], ["O", 0.4053, 0.0666, 0.1321], ["B", 0.4574, 0.0731, 0.2361], ["N", 0.7465, 0.3217, 0.0372], ["Al", 0.1435, 0.5734, 0.8049], ["Al", 0.368, 0.5983, 0.9167], ["Al", 0.023, 0.05, 0.0844], ["N", 0.9966, 0.9554, 0.2092], ["N", 0.3511, 0.2568, 0.9405], ["N", 0.496, 0.804, 0.5045], ["B", 0.2407, 0.5658, 0.1408], ["Al", 0.1209, 0.8783, 0.2777], ["B", 0.4168, 0.6697, 0.2278], ["N", 0.6226, 0.9066, 0.1427], ["Al", 0.3452, 0.3559, 0.0638], ["N", 0.2496, 0.1925, 0.3561], ["B", 0.6014, 0.5902, 0.1991], ["B", 0.4573, 0.2426, 0.9014], ["B", 0.0139, 0.1324, 0.7051], ["N", 0.1053, 0.3111, 0.9404], ["Al", 0.6407, 0.523, 0.5353], ["B", 0.9156, 0.1291, 0.8867], ["O", 0.0083, 0.827, 0.5895], ["B", 0.6634, 0.2787, 0.5492], ["B", 0.5811, 0.7955, 0.1676], ["O", 0.4614, 0.2091, 0.4373], ["O", 0.0751, 0.9118, 0.4181], ["N", 0.6539, 0.0738, 0.0282]]}, "structure_after_r2scan": {"lattice_angstrom": [[11.792, 0.01, 0.077], [0.01, 11.636, 0.042], [0.077, 0.042, 11.631]], "sites_fractional": [["N", 0.0126, 0.4179, 0.3674], ["Al", 0.1405, 0.4322, 0.0355], ["O", 0.7242, 0.2429, 0.6448], ["N", 0.3615, 0.354, 0.6514], ["Al", 0.2779, 0.7881, 0.7371], ["N", 0.2531, 0.0334, 0.9049], ["Al", 0.8983, 0.5229, 0.8887], ["Al", 0.9481, 0.2753, 0.3194], ["B", 0.2511, 0.3353, 0.7061], ["O", 0.2198, 0.3335, 0.1469], ["B", 0.997, 0.4278, 0.4807], ["N", 0.639, 0.5441, 0.7844], ["N", 0.2757, 0.9695, 0.5446], ["N", 0.4371, 0.5136, 0.7889], ["B", 0.9621, 0.1653, 0.5497], ["N", 0.5629, 0.2597, 0.8606], ["Al", 0.829, 0.6491, 0.3839], ["B", 0.5973, 0.9659, 0.0316], ["B", 0.0358, 0.3886, 0.8829], ["N", 0.8089, 0.1697, 0.8307], ["Al", 0.3409, 0.8308, 0.4897], ["N", 0.464, 0.041, 0.5757], ["Al", 0.1043, 0.9645, 0.8507], ["O", 0.768, 0.5513, 0.6179], ["B", 0.9527, 0.3526, 0.6872], ["N", 0.2942, 0.6272, 0.2323], ["B", 0.5559, 0.8006, 0.9251], ["N", 0.0944, 0.7009, 0.3167], ["Al", 0.809, 0.6599, 0.1141], ["N", 0.2751, 0.796, 0.3582], ["N", 0.7204, 0.9642, 0.4957], ["N", 0.8219, 0.3199, 0.2446], ["Al", 0.8102, 0.7445, 0.885], ["B", 0.469, 0.7128, 0.5755], ["N", 0.4984, 0.5843, 0.2681], ["B", 0.7464, 0.578, 0.7302], ["B", 0.7051, 0.4533, 0.042], ["Al", 0.5578, 0.4152, 0.8472], ["Al", 0.5696, 0.9409, 0.5311], ["B", 0.5322, 0.5653, 0.7207], ["Al", 0.9378, 0.5893, 0.6356], ["B", 0.0672, 0.7748, 0.6829], ["N", 0.874, 0.586, 0.2422], ["Al", 0.6913, 0.1957, 0.9379], ["Al", 0.7696, 0.4642, 0.2771], ["B", 0.2891, 0.2986, 0.3796], ["N", 0.9298, 0.2272, 0.6609], ["O", 0.7209, 0.5432, 0.4026], ["O", 0.5215, 0.9089, 0.9531], ["N", 0.8452, 0.8035, 0.3943], ["N", 0.341, 0.3978, 0.406], ["Al", 0.2767, 0.017, 0.0678], ["O", 0.3446, 0.7252, 0.6116], ["O", 0.3986, 0.0015, 0.325], ["N", 0.6653, 0.7653, 0.8943], ["Al", 0.1156, 0.9499, 0.5622], ["N", 0.4605, 0.3692, 0.1635], ["Al", 0.4137, 0.4563, 0.283], ["B", 0.8948, 0.9907, 0.2473], ["Al", 0.4444, 0.3404, 0.5227], ["Al", 0.1721, 0.2091, 0.2183], ["Al", 0.3581, 0.0875, 0.4508], ["N", 0.8458, 0.6324, 0.7785], ["B", 0.219, 0.6993, 0.3104], ["O", 0.2066, 0.2313, 0.7348], ["O", 0.9081, 0.1811, 0.4454], ["O", 0.4842, 0.6971, 0.9385], ["N", 0.0498, 0.5133, 0.9289], ["B", 0.3715, 0.9851, 0.6268], ["O", 0.2327, 0.9052, 0.1663], ["B", 0.5642, 0.1809, 0.3806], ["N", 0.5342, 0.615, 0.6085], ["Al", 0.629, 0.6147, 0.941], ["B", 0.8094, 0.2098, 0.716], ["N", 0.779, 0.5499, 0.9957], ["N", 0.8914, 0.7615, 0.0166], ["N", 0.0507, 0.921, 0.9901], ["B", 0.3477, 0.4534, 0.7249], ["N", 0.9747, 0.431, 0.5941], ["Al", 0.0274, 0.5607, 0.2728], ["O", 0.0264, 0.1952, 0.2263], ["B", 0.7918, 0.3057, 0.1351], ["N", 0.0662, 0.6561, 0.7005], ["N", 0.664, 0.2044, 0.4455], ["N", 0.5595, 0.1217, 0.2724], ["O", 0.2613, 0.6776, 0.843], ["O", 0.9414, 0.633, 0.4854], ["N", 0.8008, 0.0507, 0.2708], ["N", 0.5762, 0.4672, 0.9959], ["O", 0.1268, 0.5319, 0.1576], ["N", 0.2293, 0.4523, 0.7541], ["B", 0.9735, 0.8416, 0.0121], ["N", 0.3696, 0.9258, 0.7433], ["B", 0.5517, 0.4269, 0.1142], ["N", 0.0117, 0.089, 0.8162], ["Al", 0.7715, 0.0992, 0.4172], ["Al", 0.2095, 0.2103, 0.8852], ["B", 0.3262, 0.9862, 0.8286], ["N", 0.459, 0.7769, 0.19], ["N", 0.1399, 0.865, 0.7317], ["N", 0.9424, 0.3937, 0.801], ["N", 0.6548, 0.6925, 0.1596], ["Al", 0.6717, 0.0491, 0.1805], ["N", 0.5919, 0.3776, 0.5498], ["N", 0.0408, 0.0859, 0.5919], ["O", 0.9188, 0.1229, 0.005], ["O", 0.1686, 0.1119, 0.0999], ["N", 0.2924, 0.5153, 0.0338], ["B", 0.7796, 0.8784, 0.4468], ["Al", 0.3562, 0.8749, 0.248], ["N", 0.6542, 0.4759, 0.1736], ["Al", 0.0011, 0.7757, 0.4447], ["O", 0.404, 0.059, 0.1332], ["B", 0.4564, 0.0686, 0.2368], ["N", 0.7442, 0.3249, 0.033], ["Al", 0.1443, 0.5735, 0.8074], ["Al", 0.3685, 0.6005, 0.9161], ["Al", 0.0232, 0.0604, 0.0923], ["N", 0.9931, 0.9505, 0.2093], ["N", 0.3522, 0.2574, 0.9424], ["N", 0.4979, 0.8071, 0.504], ["B", 0.2427, 0.5643, 0.1407], ["Al", 0.1179, 0.8734, 0.2737], ["B", 0.4198, 0.6683, 0.2306], ["N", 0.6208, 0.9067, 0.1394], ["Al", 0.3455, 0.3566, 0.0662], ["N", 0.2479, 0.1935, 0.3592], ["B", 0.6035, 0.591, 0.2047], ["B", 0.4574, 0.2444, 0.9002], ["B", 0.0089, 0.1297, 0.7036], ["N", 0.1053, 0.31, 0.9418], ["Al", 0.6444, 0.5209, 0.535], ["B", 0.9133, 0.1295, 0.888], ["O", 0.0087, 0.8264, 0.5905], ["B", 0.6611, 0.2753, 0.5473], ["B", 0.5799, 0.7953, 0.167], ["O", 0.4599, 0.2101, 0.4356], ["O", 0.079, 0.9102, 0.4165], ["N", 0.648, 0.0767, 0.0255]]}, "run_times": ["r²SCAN and HSE06 on the channel's crystal in our DFT code (4 atoms): 11 s on 16 vCPUs (Intel Xeon).", "melt, quench and vibrations of the glass with PET-MAD, 6 runs (139 atoms): 1,760 to 4,435 s each on 4 vCPUs (AMD EPYC, Intel Xeon).", "r²SCAN relaxation of the glass in our DFT code, 6 runs (139 atoms): 171 to 433 s each on 16 vCPUs (AMD EPYC, Intel Xeon).", "levels of the glass in our DFT code, once with HSE06 and twice with dielectric-dependent PBE0, 6 runs (139 atoms): 123 to 656 s each on 16 vCPUs (AMD EPYC, Intel Xeon).", "melt and quench of the insulator on the channel with PET-MAD, 10 runs (331 atoms): 2,403 to 5,247 s each on 16 vCPUs (AMD EPYC).", "r²SCAN relaxation of the stack in our DFT code, 10 runs (421 atoms): 452 to 1,083 s each on 16 vCPUs (AMD EPYC, Intel Xeon)."]}